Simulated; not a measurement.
{"step": "PtCl2(CO)2* + SiH3* → PtCl(CO)2* + SiH3Cl*", "face": "PtSi(011)", "about": "Part of a network of reactions for the thermal atomic layer deposition of PtSi on itself. The slab was cut from the crystal at rev-vdW-DF2's lattice (a = 5.657, b = 3.626, c = 5.967 Å), and is 8.2 Å thick, with its lowest 50% of atoms held and Si outermost. In rev-vdW-DF2 it had the lowest surface energy of 37 endings of 9 low-index faces that aren't polar, each in its smallest cell, at chemical potentials midway between those of the film's equilibria with its two neighbouring solids. In rev-vdW-DF2's tests of this slab with Cl, CO and an adatom, a finer k-mesh than the energies' moved an energy of adsorption by up to 0.02 eV (1.4%), and more held layers by 0.11 eV (9.7%), where the percentages are of those energies' mean size.", "method": "Plane-wave PAW DFT in our DFT code. rev-vdW-DF2 made the structures and vibrations, from starts that learned potentials proposed, and r²SCAN+rVV10, optB88-vdW and RPBE are single points on those structures. optB88-vdW is close kin to rev-vdW-DF2, so their agreement shows little, and RPBE has no dispersion, so it binds large fragments too weakly. A star marks what is adsorbed. Each fragment is alone in its cell on a clean face, where a film that grows is crowded and rough. Energies are electronic, with no zero-point energy unless they say so. The slab is Pt48Si48, with its lowest 48 atoms held, in a cell of 1.58 nm² by 27.5 Å, with a dipole correction. Its k-mesh is 2×2 shifted for structures and 2×2 shifted for energies, which are extrapolated from a Gaussian smearing of 0.2 eV. Each energy had a search for lower electronic states. rev-vdW-DF2's also tested for a magnet, and the other methods have spin only where it found one. Wavenumbers are with the slab held still, so by the reduced mass the stretch of a bond to one of its atoms is too low, by up to about half where that atom is much the lighter. Reactants and products are each at their lowest found, and apart, from runs that aren't among those timed here. For a metal complex that any cycle doses, a whole silane, H2, O2, O3 and N2O, that is only among the forms in which it lands from the gas. Atoms count as bonded within 1.22 times the sum of their covalent radii plus 0.1 Å, and hollows of different stacking aren't told apart.", "search": "The learned potential PET-MAD began 18 scans and 40 guesses with the bonds half made, and refined the lowest, which it also tried at 24 other places. Another learned potential climbed from 32 copies of the lowest tops. A second search began from a low pose of PtCl2(CO)2* that DFT had relaxed. DFT tried 4 of the lowest paths, and a lower one may exist. Moves between sites and conformers are taken to be faster than the step. One calculator jumped between all these structures, which is the likely cause of any warning on its trajectory's energy.", "known_errors": ["Against 15 barriers of small molecules on Ru, Rh, Ir and NiAl, derived from measurements (three are those of functionals that match molecular beams, one of them RPBE), the mean absolute error was 0.41 eV (46% of the mean size) in rev-vdW-DF2, 0.50 (55%) in r²SCAN+rVV10, 0.35 (39%) in optB88-vdW and 0.16 (18%) in RPBE. On average rev-vdW-DF2 put the 7 from the gas 0.56 eV (77%) too low, the 5 splittings on the surface 0.29 eV (31%) too low and the 3 recombinations 0.28 eV (22%) too high. In rev-vdW-DF2, 29 differences between them of over 0.2 eV (0.87 on average) were 58% off, and 86% had the right sign. So rev-vdW-DF2 missed our pass mark (0.2 eV and 25%, with differences under 50% off and 85% right in sign). RPBE met it. Trends between faces are barely tested. No measured case had a halogen, a precursor or a large ligand, or was on Mo or a silicide.", "In all 26 whole reactions that were checked against tabulated enthalpies (of metal halides, carbonyls and RuO₄), all four methods put the way from the gaseous precursor to the film too far uphill, by a mean 1.6 to 1.9 eV a molecule (47% to 57% of the mean size). Their spread doesn't show this error, and how it's shared among the steps is unknown.", "A random 162 steps were searched again on PET-MAD alone, about three times as hard and from another seed. In rev-vdW-DF2 its top was over 0.1 eV lower (about 14% of a typical barrier) in 24, and that much higher in 11. Only 10 of the lower ones were converged saddles that lead to the products, and those were at most 0.5 eV lower.", "As a test of the program alone, VASP made r²SCAN+rVV10 single points on the same structures for 1099 steps of smaller fragments without spin. Its barriers differed from our DFT code's by a mean 0.004 eV (0.6% of their mean size), and by at most 0.03."], "outcome": "The top is a saddle that was converged on DFT's forces, with a negative curvature along its mode. DFT relaxations from its two sides gave the structures before and after it. Those could stop at 0.05 eV/Å, so either may be a shelf and no true minimum.", "top_above_the_reactants_eV": {"rev-vdW-DF2": 0.39, "r²SCAN+rVV10": 0.43, "optB88-vdW": 0.32, "RPBE": -0.08, "range": "0.51 eV, 167% of their mean size (0.11 eV without RPBE)"}, "reaction_energy_eV": {"rev-vdW-DF2": 0.12, "r²SCAN+rVV10": 0.16, "optB88-vdW": 0.05, "RPBE": -0.31, "range": "0.47 eV, 294% of their mean size (0.11 eV without RPBE)", "signs": "differ, but only by RPBE's"}, "rates": {"about": "By transition-state theory, at kT/h over the highest in free energy of the top and the two sides, with no tunnelling, diffusion or count of equivalent paths. Where two fragments meet, a constant is per site, and is to be multiplied by both coverages. The adsorbate's atoms vibrate harmonically on a rigid slab, with imaginary modes and those under 50 cm⁻¹ raised to that, which understates the entropy of what is loosely bound.", "°C": [200, 300, 400], "forward": {"rev-vdW-DF2_zero_point_change_to_the_top_eV": 0.04, "rev-vdW-DF2_prefactor_over_the_top_at_300_°C_per_s": "8.3e+11", "log10_rate_constant_per_s": {"rev-vdW-DF2": [7.4, 8.1, 8.7], "r²SCAN+rVV10": [7.0, 7.9, 8.4], "optB88-vdW": [8.1, 8.8, 9.2], "RPBE": [12.5, 12.3, 12.2], "range": [5.5, 4.4, 3.8], "range_without_RPBE": [1.1, 0.9, 0.8]}}, "backward": {"rev-vdW-DF2_zero_point_change_to_the_top_eV": 0.02, "rev-vdW-DF2_prefactor_over_the_top_at_300_°C_per_s": "2.1e+11", "log10_rate_constant_per_s": {"rev-vdW-DF2": [8.2, 8.7, 9.1], "r²SCAN+rVV10": [8.3, 8.9, 9.2], "optB88-vdW": [8.3, 8.8, 9.2], "RPBE": [8.7, 9.1, 9.4], "range": [0.5, 0.4, 0.3], "range_without_RPBE": [0.1, 0.2, 0.1]}}}, "in_rev-vdW-DF2": {"apart": {"PtCl2(CO)2*": "Pt to 1 Pt and 1 Si; C to 1 Si; Cl to 1 Pt (×2)", "SiH3*": "Si to 1 Si", "PtCl(CO)2*": "Pt to 1 Pt; C to 1 Si (×2); Cl to 1 Si", "SiH3Cl*": "no bond to the slab"}, "along_the_path": {"before": {"eV_against_the_top_on_the_structures_mesh": -0.14, "parting_Pt1–Cl7_Å": 2.39, "forming_Cl7–Si8_Å": 3.76, "bonded": "C to 1 Si; Cl to 1 Si; Si to 1 Si"}, "top": {"eV_against_the_top_on_the_structures_mesh": 0.0, "parting_Pt1–Cl7_Å": 2.95, "forming_Cl7–Si8_Å": 2.16, "bonded": "C to 1 Si; Cl to 1 Si"}, "after": {"eV_against_the_top_on_the_structures_mesh": -1.13, "parting_Pt1–Cl7_Å": 5.4, "forming_Cl7–Si8_Å": 2.07, "bonded": "Pt to 2 Pt and 1 Si; C to 1 Si; Cl to 1 Si"}}, "at_the_top": {"bonds_to_the_slab_Å": {"C4–Si(s)": [1.95], "Cl6–Si(s)": [2.25]}, "own_bonds_Å": {"Pt1–C2": 1.85, "C2–O3": 1.15, "Pt1–C4": 2.07, "C4–O5": 1.19, "Pt1–Cl6": 2.39, "Cl7–Si8": 2.16, "Si8–H9": 1.49, "Si8–H10": 1.49, "Si8–H11": 1.49}, "bader_charge_e": -0.88, "bader_charges_e": {"Pt1": 0.38, "C2": 1.07, "O3": -1.07, "C4": 0.44, "O5": -1.05, "Cl6": -0.58, "Cl7": -0.7, "Si8": 2.57}, "work_function_eV": {"clean": 5.07, "with_it": 5.05}, "largest_move_of_a_slab_atom_Å": 0.15, "wavenumbers_cm-1": "18i 24 31 40 47 61 67 79 87 105 131 139 170 219 252 255 316 383 412 424 473 508 628 683 735 771 808 875 1739 2070 2138 2183 2191", "structure_Å": "Pt1 0.00 0.00 2.67; C2 0.62 -1.59 3.39; O3 0.97 -2.57 3.85; C4 -1.59 -1.05 1.86; O5 -2.40 -1.55 2.57; Cl6 -0.70 2.21 2.08; Cl7 2.21 1.35 4.10; Si8 3.38 0.48 2.51; H9 2.55 0.90 1.34; H10 4.71 1.13 2.62; H11 3.37 -0.96 2.87; Si(s) -1.55 -1.05 -0.09; Si(s) -0.37 2.28 -0.15"}}, "notes": ["SiH3Cl* is taken as it lands from the gas, with no full bond from its Si to the slab. A form with one may be much lower, and may be the one in which it lands on another face.", "Past the top further bonds part, to give Pt(CO)2* + SiH3Cl* + Cl*, so the path doesn't end at the equation's products, and any backward rate follows only from detailed balance.", "In RPBE the top lies below the reactants or the products, so the barrier is only the rise to the higher of those."], "doubts": ["Some of these results are doubtful; see the notes after them."], "notes_on_the_results": {"doubts": ["PtCl2(CO)2* has a pose 0.34 eV lower in rev-vdW-DF2 that counts as broken, though its Pt–Cl distance is only 2.81 Å, so its energy depends on where a bond is taken to end.", "PtCl(CO)2* is 0.20 eV higher in rev-vdW-DF2 in the lowest pose found with no bond past the usual limit."]}, "run_times": ["a search for a fragment's poses with the learned potential PET-MAD (103 atoms): 3,797 s on 16 vCPUs (Intel Xeon).", "a search for a step's saddles with the learned potential PET-MAD, 2 runs (107 atoms): 2,769 to 4,403 s each on 16 vCPUs (AMD EPYC).", "rev-vdW-DF2 search for a saddle and its ends in our DFT code, with the learned potential PET-MAD choosing the steps, 3 runs (107 atoms): 1,058 to 2,799 s each on 16 vCPUs (AMD EPYC, Intel Xeon).", "rev-vdW-DF2 relaxation of a slab in our DFT code (96 atoms): 43 s on 16 vCPUs (AMD EPYC).", "rev-vdW-DF2 single point on a slab in our DFT code, with a search for lower electronic states, 3 runs (96 to 107 atoms): 36 to 480 s each on 16 vCPUs (AMD EPYC, Intel Xeon).", "r²SCAN+rVV10 single point on a slab in our DFT code, with a search for lower electronic states, 2 runs (96 to 107 atoms): 139 to 173 s each on 16 vCPUs (AMD EPYC).", "optB88-vdW single point on a slab in our DFT code, with a search for lower electronic states, 2 runs (96 to 107 atoms): 39 to 74 s each on 16 vCPUs (AMD EPYC, Intel Xeon).", "RPBE single point on a slab in our DFT code, with a search for lower electronic states, 2 runs (96 to 107 atoms): 25 to 45 s each on 16 vCPUs (AMD EPYC).", "searches for saddles and their ends with a learned potential, and not DFT (107 atoms): 18 s on one shared H100.", "rev-vdW-DF2 force constants of an adsorbate by finite differences in our DFT code, 2 runs (107 atoms): 606 to 871 s each on 16 vCPUs (AMD EPYC)."]}